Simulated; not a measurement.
{"property": "core-level binding energies and their shifts (XPS)", "surface": "bare Ru(0001)", "species": "SiMe3(NEt2) ((diethylamino)trimethylsilane), adsorbed whole. Its N is bonded to 1 Ru of the surface.", "structure_from": "r²SCAN+rVV10 in our DFT code relaxed it, after a search with a learned potential. It's the lowest structure found in which the adsorbate stays whole, and its reactions, which may lead lower, weren't searched for. In that functional it lies at -1.35 eV from the clean slab and the free adsorbate.", "series": ["Core levels after adsorption of trimethylsilyl compounds, Me3SiX, on bare Ru(0001), changing the group X", "Core levels after adsorption of SiMe3(NEt2) on the close-packed faces of bare metals, changing the metal", "Core levels after adsorption of SiMe3(NEt2) on the metals, nitrides and oxides that meet in selective deposition, changing the surface", "Core levels after adsorption of SiMe3(NEt2) on Ru(0001), changing how the surface is ended"], "slab": "The slab was cut from the bulk crystal, with 4 atomic layers. The lowest 2 are held at the bulk's places. Here its cell has 64 Ru, Si, 7 C, 19 H and N in all, on 1.01 nm², which makes 0.99 of the added species per nm².", "definition": "A binding energy is the energy that takes one electron out of that atom's core shell, with the other electrons relaxed and the nuclei held, as in the main line of an X-ray photoelectron spectrum (XPS). It counts from the Fermi level. For a shift from a gas, the clean face's work function is added. A shift is this line less the other, so that a positive one is a higher binding energy. Its initial-state part is the change in the depth of the shell's Kohn–Sham level without a hole, and its final-state part is the rest, which is negative where the hole is better screened. Satellites, multiplets and vibrations are left out.", "method": "Plane-wave PAW DFT in VASP 6.6.1, in r²SCAN, RPBE and PBEsol, all on that one structure, with a cutoff of 450 eV, real-space projectors, Gaussian smearing of 0.15 eV, a shifted 3×3 mesh, and the Coulomb kernel cut off across the vacuum. The PAW files are Ru, Si_GW, C, H and N_GW. Each energy is the difference of two self-consistent total energies, with and without the hole (ΔSCF). The hole is spherical and has no spin, and the rest of the core is frozen. The runs have no spin. The electron goes to the Fermi level. Our own classical correction, for a charge and its mirror image with the calculated dipole, takes out the repulsion of the hole's periodic images. Charges are Bader's, from critic2, and count the hole's own. They're only a rough guide to a shift, since a hole makes its atom's basin swell, and the border between two atoms of one element moves easily. So a species' gain of Bader electrons overstates what the hole draws from the slab, most of all where its atom is bonded to the surface. A bond here is a distance within about 0.4 Å of the sum of two covalent radii.", "scale": "The calculation gives only differences, so each functional is made to match one measured line of each element, which no shift depends on: Si 2p3/2 at 107.1 eV in SiH4 gas (our estimate from the 107.3 eV that Ozaki et al., 2016 give for Si 2p, which we take for the doublet's centre); N 1s at 405.52 eV in NH3 gas (as given by Jana and Herbert, 2023); C 1s at 290.84 eV in CH4 gas (as given by Wang and Chong, 2025); Ru 3d5/2 at 280 eV from the Fermi level in ruthenium (as given by the X-Ray Data Booklet).", "known_errors": "Our lab check was on faces of metals, clean and with atoms or small molecules. r²SCAN missed 19 measured shifts of the substrate's own top atoms by 0.07 eV on average, or 20% of their mean size (RPBE by 0.06 eV and PBEsol by 0.06 eV), and by 0.1 at most, and had the right sign in 15 of the 15 of 0.2 eV or more. It missed 34 binding energies by 0.20 eV on average, or 0.05% (RPBE by 0.26 eV and PBEsol by 0.27 eV), and by 0.7 at most. In a change of those from one species or surface to another it missed by 0.29 eV, or 23% of the changes' mean size. That met our own marks. It had no case like this one, with such a species on this sort of substrate, so these values' errors may be larger. On the molecules by which we chose the PAW files, r²SCAN's shifts differed on average from those of all-electron PySCF, whose whole core relaxes, by 0.18 eV for Si (7%; 6 molecules; 0.11 eV in the final-state part alone), 0.04 eV for N (1%; 8 molecules; 0.02 eV in the final-state part alone), 0.05 eV for C (1%; 10 molecules; 0.03 eV in the final-state part alone) and 0.34 eV for Ru (5%; 3 molecules; 0.07 eV in the final-state part alone). In tests on Al, Cu or Ru, a line moved by 0.02 eV on average and 0.07 at most with the holes twice as far apart, at the same coverage (6 holes, in PBEsol); by 0.01 eV on average and 0.02 at most with a finer k-mesh (6 holes, in PBEsol); by 0.04 eV on average and 0.14 at most with a cutoff of 600 eV and exact projectors (6 holes, in r²SCAN). At the top of a tall species the holes' distance moved one by 0.11 eV. No thicker slab of a metal was tested. No shift of a surface species from a free molecule was checked against measurements, and such a one also has the error of the face's vacuum level. The lines are for this coverage, and include the field of the species in the other cells. In three PBEsol tests outside metals, a quarter of the coverage moved a line by 0.14 to 0.37 eV, or 14 to 27% of the species' change to the vacuum level. A line also depends on its structure: bonds 0.02 Å shorter moved one molecule's Hf 4f by 0.22 eV.", "substrate": {"about": "Its own lines are of a hole in a supercell of 96 atoms of the bulk crystal, at the slab's calculated lattice. The scales' crystals have lattices of their own, so even a pure metal's line can differ a little from the one that sets its scale.", "binding_energy_eV": {"Ru 3d5/2": {"r²SCAN": 279.99, "RPBE": 280.0, "PBEsol": 279.99}}, "clean_face's_work_function_eV": {"r²SCAN": 5.05, "RPBE": 4.87, "PBEsol": 5.17}, "work_function_with_the_species_in_r²SCAN_eV": 3.39}, "lines": [{"line": "Si 2p3/2", "atom": "Si1", "which_is": "Si in SiMe3(NEt2), bonded to N and 3 C", "atoms_like_it_with_itself": 1, "bond_lengths_ang": {"N": [1.82], "C": [1.86, 1.87, 1.88]}, "height_over_the_clean_face's_outermost_heavy_atom_ang": 3.5, "doubt": "With a hole in every cell the work function is under 2 eV, so the species probably draws too many electrons. In one such test, putting the holes twice as far apart cut those by 30%, and the line by 0.11 eV.", "binding_energy_eV": {"r²SCAN": 101.13, "RPBE": 101.07, "PBEsol": 100.98}, "shifts": [{"from": "free SiMe3(NEt2)'s Si bonded to N and 3 C", "eV": {"r²SCAN": 0.42, "RPBE": 0.25, "PBEsol": 0.39}, "initial-state_part_in_r²SCAN_eV": 2.21, "final-state_part_in_r²SCAN_eV": -1.79}], "in_r²SCAN": {"bader_charge_without_and_with_the_hole_e": [2.83, 2.04], "species'_gain_of_bader_electrons_with_the_hole": 0.45, "correction_for_the_hole's_images_already_included_eV": -0.09}}, {"line": "N 1s", "atom": "N2", "which_is": "N in SiMe3(NEt2), bonded to 2 C and Si, and to Ru of the surface", "atoms_like_it_with_itself": 1, "bond_lengths_ang": {"C": [1.48, 1.49], "Si": [1.82], "surface Ru": [2.51]}, "height_over_the_clean_face's_outermost_heavy_atom_ang": 2.6, "binding_energy_eV": {"r²SCAN": 399.08, "RPBE": 399.06, "PBEsol": 399.14}, "shifts": [{"from": "free SiMe3(NEt2)'s N bonded to 2 C and Si", "eV": {"r²SCAN": 0.75, "RPBE": 0.59, "PBEsol": 0.77}, "initial-state_part_in_r²SCAN_eV": 3.17, "final-state_part_in_r²SCAN_eV": -2.42}], "in_r²SCAN": {"bader_charge_without_and_with_the_hole_e": [-1.41, -1.29], "species'_gain_of_bader_electrons_with_the_hole": 0.46, "correction_for_the_hole's_images_already_included_eV": -0.04}}, {"line": "C 1s", "atom": "C3", "which_is": "C in SiMe3(NEt2), bonded to 2 H, N and C", "atoms_like_it_with_itself": 2, "bond_lengths_ang": {"H": [1.1, 1.11], "N": [1.49], "C": [1.51]}, "height_over_the_clean_face's_outermost_heavy_atom_ang": 3.0, "binding_energy_eV": {"r²SCAN": 285.75, "RPBE": 285.67, "PBEsol": 285.63}, "shifts": [{"from": "free SiMe3(NEt2)'s C bonded to 2 H, N and C", "eV": {"r²SCAN": -0.33, "RPBE": -0.5, "PBEsol": -0.34}, "initial-state_part_in_r²SCAN_eV": 2.08, "final-state_part_in_r²SCAN_eV": -2.41}], "in_r²SCAN": {"bader_charge_without_and_with_the_hole_e": [0.35, -0.77], "species'_gain_of_bader_electrons_with_the_hole": 0.47, "range_of_the_like_atoms'_initial-state_shifts_from_this_one_eV": [0.0, 0.2], "correction_for_the_hole's_images_already_included_eV": -0.04}}, {"line": "C 1s", "atom": "C4", "which_is": "C in SiMe3(NEt2), bonded to 3 H and Si", "atoms_like_it_with_itself": 3, "bond_lengths_ang": {"H": [1.09, 1.09, 1.09], "Si": [1.88]}, "height_over_the_clean_face's_outermost_heavy_atom_ang": 5.4, "doubt": "With a hole in every cell the work function is under 2 eV, so the species probably draws too many electrons. In one such test, putting the holes twice as far apart cut those by 30%, and the line by 0.11 eV. The hole draws much of an electron from the slab, although it lies over 4 Å above the surface. That state may be weak in a spectrum, whose main line would then lie higher.", "binding_energy_eV": {"r²SCAN": 285.11, "RPBE": 285.02, "PBEsol": 284.97}, "shifts": [{"from": "free SiMe3(NEt2)'s C bonded to 3 H and Si", "eV": {"r²SCAN": 0.58, "RPBE": 0.34, "PBEsol": 0.51}, "initial-state_part_in_r²SCAN_eV": 1.89, "final-state_part_in_r²SCAN_eV": -1.31}], "in_r²SCAN": {"bader_charge_without_and_with_the_hole_e": [-0.73, -1.41], "species'_gain_of_bader_electrons_with_the_hole": 0.57, "range_of_the_like_atoms'_initial-state_shifts_from_this_one_eV": [-0.15, 0.01], "correction_for_the_hole's_images_already_included_eV": -0.15}}, {"line": "C 1s", "atom": "C5", "which_is": "C in SiMe3(NEt2), bonded to 3 H and C", "atoms_like_it_with_itself": 2, "bond_lengths_ang": {"H": [1.09, 1.09, 1.09], "C": [1.52]}, "height_over_the_clean_face's_outermost_heavy_atom_ang": 4.0, "doubt": "With a hole in every cell the work function is under 2 eV, so the species probably draws too many electrons. In one such test, putting the holes twice as far apart cut those by 30%, and the line by 0.11 eV. The hole draws much of an electron from the slab, although it lies over 4 Å above the surface. That state may be weak in a spectrum, whose main line would then lie higher.", "binding_energy_eV": {"r²SCAN": 285.4, "RPBE": 285.38, "PBEsol": 285.28}, "shifts": [{"from": "free SiMe3(NEt2)'s C bonded to 3 H and C", "eV": {"r²SCAN": 0.23, "RPBE": 0.06, "PBEsol": 0.2}, "initial-state_part_in_r²SCAN_eV": 2.01, "final-state_part_in_r²SCAN_eV": -1.78}], "in_r²SCAN": {"bader_charge_without_and_with_the_hole_e": [0.03, -1.09], "species'_gain_of_bader_electrons_with_the_hole": 0.45, "range_of_the_like_atoms'_initial-state_shifts_from_this_one_eV": [0.0, 0.05], "correction_for_the_hole's_images_already_included_eV": -0.11}}, {"line": "Ru 3d5/2", "atom": "Ru6", "which_is": "surface Ru bonded to 9 Ru, and to N of the species", "atoms_like_it_with_itself": 1, "bond_lengths_ang": {"Ru": "2.62 to 2.74", "species N": [2.51]}, "height_over_the_clean_face's_outermost_heavy_atom_ang": 0.1, "binding_energy_eV": {"r²SCAN": 279.71, "RPBE": 279.71, "PBEsol": 279.75}, "shifts": [{"from": "the substrate's own line", "eV": {"r²SCAN": -0.29, "RPBE": -0.28, "PBEsol": -0.24}, "initial-state_part_in_r²SCAN_eV": -0.23, "final-state_part_in_r²SCAN_eV": -0.06}], "in_r²SCAN": {"bader_charge_without_and_with_the_hole_e": [0.05, -0.21], "correction_for_the_hole's_images_already_included_eV": 0.0}}], "agreement_of_the_functionals": {"shifts_whose_sign_they_agree_on": 5, "shifts_whose_sign_they_disagree_on": 0, "other_shifts_within_0.1_eV_of_zero_in_one_or_more": 1, "their_mean_span": "0.16 eV, or 37% of the shifts' mean size"}, "clean_face's_top_atoms'_binding_energies_in_r²SCAN_eV": ["Ru bonded to 9 Ru, 0.0 Å deep: 279.65", "Ru bonded to 12 Ru, 2.0 Å deep: 280.16"], "structure": {"about": "In Å, with z along the outward normal. The atoms with lines are numbered, and the rest of the species and the slab's nearest atoms follow.", "cell_ang": [[10.788, 0.0, 0.0], [-5.394, 9.343, 0.0], [0.0, 0.0, 23.0]], "atoms": ["Si1 0.00 0.00 0.00", "N2 -1.37 0.71 -0.96", "C3 -2.70 0.18 -0.56", "C4 -0.45 -0.08 1.82", "C5 -1.59 2.86 0.50", "Ru6 -1.12 0.47 -3.44", "H -1.38 -0.62 2.02", "H -0.53 0.90 2.29", "H 0.35 -0.63 2.33", "C 0.38 -1.74 -0.55", "H 0.15 -2.49 0.22", "H -0.23 -2.06 -1.42", "H 1.44 -1.85 -0.82", "C 1.51 1.08 -0.16", "H 1.89 1.16 -1.18", "H 2.30 0.62 0.44", "H 1.36 2.10 0.21", "C -2.81 -1.33 -0.49", "C -1.42 2.19 -0.86", "H -2.27 -1.76 0.36", "H -3.87 -1.61 -0.40", "H -2.42 -1.83 -1.39", "H -3.44 0.57 -1.28", "H -2.99 0.59 0.41", "H -0.51 2.59 -1.33", "H -2.29 2.52 -1.47", "H -2.46 2.51 1.04", "H -0.71 2.74 1.12", "H -1.72 3.93 0.32", "Ru -2.48 2.84 -3.55", "Ru -2.49 -1.88 -3.55", "Ru 0.25 -1.87 -3.53", "Ru -3.84 0.48 -3.55", "Ru 0.26 2.84 -3.56", "Ru 1.60 0.49 -3.54", "Ru -1.11 -1.07 -5.57", "Ru -2.45 1.25 -5.59", "Ru 0.23 1.25 -5.58", "Ru 2.94 2.83 -3.55", "Ru -7.84 -1.86 -3.55", "Ru 4.27 5.13 -3.55", "Ru -5.18 -1.86 -3.55", "Ru -6.51 0.47 -3.54", "Ru -6.51 -4.17 -3.55", "Ru 1.58 5.14 -3.54", "Ru -3.81 5.15 -3.55", "Ru 5.62 2.82 -3.54"]}, "run_times": ["the ground state of a slab in VASP, in PBEsol and then RPBE and then r²SCAN (92 atoms): 1,525 s on 16 vCPUs (AMD EPYC).", "a core hole of a slab in VASP, in PBEsol and then RPBE and then r²SCAN, 6 runs (92 atoms): 1,442 to 2,380 s each on 16 vCPUs (AMD EPYC)."]}